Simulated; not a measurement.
{"material": "amorphous SiO₂/largely crystalline HfO₂ with an oxide layer of 75% Ho and 25% U", "family": "dipole layers between amorphous silica and largely crystalline hafnia", "design": {"dopant": "U", "codopant": "Ho", "share": 75}, "added_cations_1e14_per_cm2": {"Ho": 5.44, "U": 1.81}, "method": "Learned potentials made this structure. NEP89 quenched the two films, and PET-MAD relaxed them, and then, with every mass set to 25 u, melted the middle of the stack at 5000 K, held it at 3200 K for 4.5 ps, cooled it to 1400 K in 9 ps and then to 100 K, and relaxed it. r²SCAN in our DFT code at 500 eV (PAW, Γ point, dipole correction) then relaxed it for up to 12 steps, towards 0.12 eV/Å. Atoms tagged 0 stayed where the potentials put them, and those tagged 2 moved as one body. The undoped stacks' and crystalline oxides' values were calculated beforehand in our DFT code, with the same PAW files. A threshold shift is the vacuum step of a blank, which is the same stack with a layer of HfO₂, less this stack's. The learned potential is poor for open 4f shells, so it melted Y in place of Ho, and only the DFT relaxation tells the two apart. There Ho is trivalent, with its 4f electrons held in the core, so their levels are left out of the gap.", "check_against_measurements": "This method missed its check: for six elements, differences between mean shifts were 0.32 V off, where 0.25 was allowed and predicting no change gives 0.44. That supports a large change's direction, and not its size. The other quantities are unchecked. No measured shift was compared for Ho. No measured shift was compared for U.", "limits": "There is no silicon channel, gate metal or fixed charge, and the layer was put at the interface by hand. The potentials have no explicit long-range electrostatics. PET-MAD's energies favour large dipoles more than r²SCAN's do, so it probably exaggerates differences between layers. The slab's free faces can set its gap. The melt's height is fixed by an assumed volume for each oxide, which the added thickness mostly repeats.", "note": "This is one small glass. Its step scatters from glass to glass by 0.6 to 1.2 V, depending on the layer, so only the mean of many is a prediction. A state's shares are as our DFT code divides it among the atoms, and another division would give other shares.", "caution": "Some of these results are doubtful; see the notes after them.", "zero_of_the_shifts": "The blank only adds HfO₂ to HfO₂, which should shift nothing, yet its vacuum step lies 0.26 ± 0.05 V from that of the stack with no layer, for an unknown cause. So the zero of these shifts is unsure by about that much, and those from the blank were mostly more negative than the measured ones. This layer's mean shift is negative from the blank and positive from the stack with no layer, so the calculation doesn't show which way it moves a threshold.", "threshold_shift_of_all_cells_V": {"mean": -0.225, "standard_error": 0.073, "cells": 126, "mean_from_the_stack_with_no_layer": 0.042}, "r2SCAN": {"vacuum_step_hafnia_less_silica_eV": -0.78, "slab_gap_eV": 1.442, "highest_filled_state_shares": {"Si": 0.0, "O": 0.95, "Hf": 0.04, "Ho": 0.0, "U": 0.0}, "lowest_empty_state_shares": {"Si": 0.0, "O": 0.09, "Hf": 0.0, "Ho": 0.0, "U": 0.9}, "threshold_shift_V": -0.616, "largest_force_left_eV_per_angstrom": 0.104, "dopants": {"Ho": {"effective_coordination_number": 4.95, "oxygen_bond_angstrom": 2.23, "share_of_its_oxygens_on_Si": 0.3, "share_of_its_oxygens_on_Hf": 0.57}, "U": {"effective_coordination_number": 4.34, "oxygen_bond_angstrom": 2.007, "share_of_its_oxygens_on_Si": 0.2, "share_of_its_oxygens_on_Hf": 0.4}}, "Si_O_Si_bridges": 44, "oxygens_on_one_Si": 8, "O_O_bonds": 0}, "structure_from_the_learned_potentials": {"cell_angstrom": [10.5, 10.5, 29.0], "elements": "Si O O Si O O O O O O O O O O Si O O O O Si O Si O Si O O O Si O O Si O Si Si O O O O O Si O O Si Si Si Si Si O O O O O O Si Si O O O Si Si Si Si O O O O O O Si Si O O O O Hf O O Hf Hf O O Hf O O O O O Hf Hf O O Hf Hf O O Hf O O O O O Hf O O O Hf Hf Hf O O Hf O O O Hf O O O O O O O O Hf O Hf Hf Hf Hf O O O O O O O O Hf Hf Hf Hf O O O O O O O Ho O O Ho Ho O U O O O O O O O Ho Ho O Ho U", "tags": "10011111001101001000000010101101100110010001010000011001001111001111100122122122222111111222112121112121222112121222112211221121211122121222111111111111111111111111111", "positions_angstrom": [[5.587, 5.243, 9.753], [6.033, 1.217, 6.128], [3.886, 8.082, 8.444], [4.29, 3.97, 12.013], [1.126, 3.853, 11.117], [0.624, 6.478, 11.699], [9.999, 0.438, 9.763], [6.888, 4.264, 9.994], [4.447, 2.524, 7.854], [1.002, 2.716, 5.091], [3.086, 2.839, 12.332], [8.049, 2.707, 11.825], [8.086, 0.843, 7.814], [1.592, 7.826, 9.642], [3.244, 1.565, 8.384], [6.092, 9.52, 7.66], [4.164, 5.244, 12.993], [9.304, 9.105, 7.863], [6.905, 5.936, 5.856], [1.547, 9.244, 5.695], [5.449, 5.414, 8.107], [9.769, 4.477, 8.324], [0.288, 3.91, 7.224], [2.596, 6.413, 5.818], [6.92, 1.598, 13.98], [10.462, 9.365, 5.416], [6.264, 0.842, 11.457], [6.982, 0.121, 6.83], [5.618, 3.206, 12.463], [4.323, 4.37, 10.434], [2.14, 1.703, 5.706], [9.219, 4.874, 11.469], [6.544, 9.788, 11.041], [4.805, 9.402, 8.631], [7.857, 9.764, 5.762], [9.15, 3.369, 9.341], [1.057, 1.249, 11.702], [8.753, 5.523, 7.634], [1.642, 5.239, 5.22], [1.962, 2.46, 11.175], [5.622, 3.816, 5.955], [9.032, 7.354, 5.799], [8.516, 5.862, 6.07], [6.687, 2.014, 12.435], [4.952, 2.414, 6.304], [10.339, 0.181, 11.353], [9.152, 8.893, 6.227], [4.192, 6.049, 5.798], [2.104, 0.169, 5.154], [2.278, 7.878, 5.113], [9.487, 4.816, 5.208], [2.715, 2.016, 9.832], [0.339, 9.141, 11.511], [5.515, 5.344, 6.471], [2.284, 7.912, 8.195], [5.213, 9.457, 10.168], [2.138, 6.531, 7.373], [2.01, 1.713, 7.342], [8.802, 10.288, 8.878], [1.31, 7.914, 11.217], [0.229, 5.16, 10.85], [8.245, 3.783, 10.646], [3.814, 0.082, 8.222], [1.738, 9.137, 7.298], [0.153, 5.453, 9.294], [8.817, 9.786, 19.653], [5.81, 6.49, 10.709], [9.222, 0.393, 12.445], [2.883, 8.793, 13.579], [0.465, 4.179, 5.633], [3.65, 2.209, 5.356], [6.689, 8.849, 12.3], [7.402, 10.14, 23.843], [2.154, 3.129, 23.86], [10.361, 8.347, 19.434], [2.154, 10.133, 23.848], [4.598, 6.626, 23.909], [5.867, 1.281, 19.29], [6.027, 3.129, 22.368], [9.842, 3.132, 23.906], [7.402, 3.136, 23.836], [0.782, 10.134, 22.376], [9.843, 6.636, 23.9], [9.967, 3.223, 20.411], [9.581, 7.02, 15.499], [8.81, 7.1, 19.892], [5.202, 5.683, 15.651], [9.506, 1.35, 20.025], [9.507, 5.095, 19.741], [2.154, 6.636, 23.858], [4.598, 3.124, 23.904], [0.784, 3.135, 22.385], [3.769, 3.002, 17.466], [6.212, 8.405, 15.56], [10.167, 4.883, 22.091], [6.063, 1.487, 15.911], [2.19, 8.381, 21.896], [10.457, 1.663, 18.214], [3.161, 6.992, 16.732], [2.25, 4.282, 16.686], [7.438, 8.383, 21.891], [0.456, 3.147, 16.674], [10.165, 8.385, 22.085], [0.616, 7.367, 17.807], [2.193, 4.886, 21.903], [8.696, 8.384, 23.473], [3.446, 1.376, 23.481], [8.618, 10.458, 17.475], [9.652, 3.965, 15.423], [7.44, 4.891, 21.887], [1.91, 0.451, 18.503], [4.597, 10.126, 23.907], [0.71, 6.509, 20.192], [9.843, 10.134, 23.899], [8.693, 1.384, 23.47], [7.437, 1.384, 21.885], [7.743, 5.015, 18.591], [1.68, 5.751, 14.425], [10.166, 1.387, 22.086], [4.91, 1.377, 22.085], [6.05, 9.978, 20.182], [3.214, 9.488, 17.927], [4.916, 4.88, 22.094], [3.446, 8.376, 23.482], [8.271, 8.43, 17.672], [5.964, 4.879, 19.442], [8.694, 4.883, 23.473], [7.159, 8.303, 19.586], [6.028, 10.13, 22.374], [7.872, 1.499, 18.964], [4.485, 0.151, 15.665], [3.731, 1.527, 18.969], [2.19, 1.388, 21.896], [4.914, 8.377, 22.091], [4.132, 4.715, 18.582], [7.404, 6.635, 23.852], [7.546, 6.097, 14.065], [0.784, 6.634, 22.382], [6.033, 6.63, 22.379], [3.449, 4.877, 23.487], [0.282, 8.456, 16.082], [0.335, 9.736, 17.761], [5.761, 2.6, 17.604], [3.24, 10.308, 13.291], [0.182, 4.594, 18.227], [9.462, 9.926, 15.639], [6.308, 10.491, 17.486], [2.599, 8.032, 12.156], [5.923, 6.983, 12.845], [0.772, 10.316, 20.179], [0.733, 1.97, 14.914], [7.483, 6.763, 16.268], [2.812, 1.431, 14.555], [7.787, 9.707, 9.985], [3.425, 5.726, 15.077], [5.969, 3.083, 20.269], [2.2, 1.72, 16.946], [8.06, 1.489, 16.258], [5.812, 7.654, 18.006], [6.063, 6.661, 20.293], [4.364, 2.779, 15.485], [1.667, 8.764, 14.694], [2.051, 5.873, 18.393], [9.615, 5.532, 13.971], [4.052, 7.809, 14.211], [9.248, 1.242, 14.386], [4.739, 8.85, 16.729]]}, "structure_after_r2SCAN": {"cell_angstrom": [10.5, 10.5, 29.0], "elements": "Si O O Si O O O O O O O O O O Si O O O O Si O Si O Si O O O Si O O Si O Si Si O O O O O Si O O Si Si Si Si Si O O O O O O Si Si O O O Si Si Si Si O O O O O O Si Si O O O O Hf O O Hf Hf O O Hf O O O O O Hf Hf O O Hf Hf O O Hf O O O O O Hf O O O Hf Hf Hf O O Hf O O O Hf O O O O O O O O Hf O Hf Hf Hf Hf O O O O O O O O Hf Hf Hf Hf O O O O O O O Ho O O Ho Ho O U O O O O O O O Ho Ho O Ho U", "tags": "10011111001101001000000010101101100110010001010000011001001111001111100122122122222111111222112121112121222112121222112211221121211122121222111111111111111111111111111", "positions_angstrom": [[5.634, 5.272, 9.736], [6.033, 1.217, 6.128], [3.886, 8.082, 8.444], [4.342, 3.992, 11.935], [1.171, 3.924, 11.094], [0.646, 6.536, 11.677], [10.038, 0.451, 9.712], [6.934, 4.284, 9.95], [4.447, 2.524, 7.854], [1.002, 2.716, 5.091], [3.122, 2.894, 12.287], [8.123, 2.751, 11.78], [8.086, 0.843, 7.814], [1.559, 7.84, 9.616], [3.244, 1.565, 8.384], [6.092, 9.52, 7.66], [4.223, 5.294, 12.874], [9.304, 9.105, 7.863], [6.905, 5.936, 5.856], [1.547, 9.244, 5.695], [5.449, 5.414, 8.107], [9.769, 4.477, 8.324], [0.288, 3.91, 7.224], [2.596, 6.413, 5.818], [7.032, 1.584, 13.815], [10.462, 9.365, 5.416], [6.324, 0.894, 11.289], [6.982, 0.121, 6.83], [5.667, 3.213, 12.361], [4.358, 4.396, 10.366], [2.14, 1.703, 5.706], [9.254, 4.937, 11.423], [6.579, 9.81, 10.993], [4.805, 9.402, 8.631], [7.857, 9.764, 5.762], [9.192, 3.36, 9.337], [1.027, 1.336, 11.693], [8.753, 5.523, 7.634], [1.642, 5.239, 5.22], [1.974, 2.511, 11.157], [5.622, 3.816, 5.955], [9.032, 7.354, 5.799], [8.516, 5.862, 6.07], [6.75, 2.028, 12.304], [4.952, 2.414, 6.304], [10.355, 0.222, 11.306], [9.152, 8.893, 6.227], [4.192, 6.049, 5.798], [2.104, 0.169, 5.154], [2.278, 7.878, 5.113], [9.487, 4.816, 5.208], [2.716, 2.026, 9.827], [0.4, 9.204, 11.506], [5.515, 5.344, 6.471], [2.284, 7.912, 8.195], [5.236, 9.436, 10.16], [2.138, 6.531, 7.373], [2.01, 1.713, 7.342], [8.821, 10.295, 8.861], [1.345, 7.967, 11.189], [0.263, 5.218, 10.81], [8.292, 3.834, 10.616], [3.814, 0.082, 8.222], [1.738, 9.137, 7.298], [0.166, 5.481, 9.256], [9.147, 9.977, 19.355], [5.893, 6.497, 10.711], [9.203, 0.424, 12.351], [3.079, 8.979, 13.366], [0.465, 4.179, 5.633], [3.65, 2.209, 5.356], [6.749, 8.919, 12.279], [7.89, 10.361, 23.525], [2.642, 3.35, 23.542], [10.73, 8.573, 19.216], [2.642, 10.354, 23.53], [5.086, 6.847, 23.592], [6.119, 1.503, 19.04], [6.515, 3.35, 22.051], [10.33, 3.354, 23.588], [7.89, 3.357, 23.519], [1.27, 10.355, 22.059], [10.331, 6.857, 23.582], [9.899, 3.468, 20.156], [9.757, 7.21, 15.31], [9.15, 7.339, 19.592], [5.328, 5.846, 15.378], [9.704, 1.569, 19.793], [9.724, 5.332, 19.465], [2.642, 6.857, 23.541], [5.086, 3.344, 23.586], [1.272, 3.356, 22.068], [4.004, 3.194, 17.203], [6.434, 8.496, 15.305], [10.655, 5.104, 21.773], [6.251, 1.608, 15.702], [2.678, 8.602, 21.579], [10.741, 1.884, 18.035], [3.344, 7.176, 16.518], [2.464, 4.46, 16.432], [7.926, 8.604, 21.574], [0.688, 3.296, 16.454], [10.653, 8.606, 21.767], [0.872, 7.572, 17.556], [2.681, 5.107, 21.586], [9.184, 8.605, 23.156], [3.934, 1.597, 23.164], [8.858, 10.641, 17.215], [9.866, 4.099, 15.21], [7.928, 5.112, 21.57], [2.197, 0.625, 18.245], [5.085, 10.347, 23.589], [1.066, 6.725, 19.918], [10.331, 10.355, 23.582], [9.181, 1.605, 23.153], [7.925, 1.605, 21.567], [7.967, 5.34, 18.184], [1.759, 6.024, 14.29], [10.654, 1.608, 21.769], [5.398, 1.598, 21.767], [6.426, 10.198, 19.898], [3.468, 9.656, 17.67], [5.404, 5.101, 21.776], [3.934, 8.597, 23.164], [8.428, 8.646, 17.372], [6.208, 5.112, 19.098], [9.182, 5.104, 23.156], [7.485, 8.512, 19.286], [6.516, 10.35, 22.056], [8.106, 1.645, 18.663], [4.666, 0.224, 15.396], [3.988, 1.735, 18.705], [2.678, 1.609, 21.579], [5.402, 8.598, 21.774], [4.354, 4.921, 18.309], [7.892, 6.856, 23.535], [7.726, 6.17, 13.966], [1.272, 6.855, 22.064], [6.521, 6.851, 22.061], [3.937, 5.098, 23.169], [0.483, 8.652, 15.844], [0.582, 9.949, 17.492], [5.996, 2.814, 17.353], [3.452, 10.463, 12.971], [0.445, 4.769, 18.015], [9.698, 10.144, 15.387], [6.478, 10.659, 17.227], [2.678, 8.094, 12.05], [6.081, 7.04, 12.823], [1.146, 10.474, 19.912], [0.927, 2.111, 14.715], [7.712, 6.874, 16.115], [2.98, 1.495, 14.372], [7.825, 9.68, 9.956], [3.527, 5.92, 14.879], [6.355, 3.336, 19.951], [2.435, 1.902, 16.694], [8.26, 1.68, 16.026], [6.014, 7.774, 17.729], [6.448, 6.854, 19.993], [4.549, 2.848, 15.248], [1.92, 9.071, 14.537], [2.271, 6.048, 18.157], [9.79, 5.698, 13.833], [4.225, 7.982, 14.022], [9.417, 1.463, 14.182], [4.972, 8.975, 16.46]]}, "notes_on_the_results": {"known_limit": "Where our DFT code holds a lanthanide's 4f shell in the core, it uses pslibrary's PAW files with an added f projector. That projector was set by agreement with VASP, so a repeat in VASP isn't wholly independent. "}, "run_times": ["melt and quench of 2 cells with the learned potential PET-MAD, 64 runs (167 atoms): 2,405 to 5,706 s each on 4 vCPUs (AMD EPYC, Intel Xeon).", "r²SCAN relaxation in our DFT code, 128 runs (167 atoms): 357 to 2,439 s each on 16 vCPUs (AMD EPYC, Intel Xeon).", "HSE06 single point in our DFT code, 4 runs (167 atoms): 671 to 1,507 s each on 16 vCPUs (AMD EPYC, Intel Xeon)."]}